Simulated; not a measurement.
{"formula": "Th(NO3)2(OH)2·2H2O", "space_group": "C2/c", "property": "band gap", "method": {"name": "HSE06, without phonons or spin–orbit coupling, but for the values that name the coupling", "program": "dft"}, "notes": ["The nitrate ion also absorbs light near 4.1 eV, by an excitation within the ion, which a band gap leaves out (in water at 303 nm: Holliman et al., 2017, Sci. Rep. 7, 11105).", "HSE06's band edges were sought on its k-mesh, at points where the ground state's bands lie at or near their edges, and where its own levels pointed to a narrower gap. So a place that symmetry doesn't fix is usually taken from those bands, and is only rough.", "The change that spin–orbit coupling makes to the gap is from HSE06 made self-consistent with it.", "Coordinates of k are in the reciprocal axes of the conventional cell."], "structure": {"cell": {"a": 13.935, "b": 9.021, "c": 5.808, "beta": 102.33}, "sites": [["Th", "4e", 0, 0.1494, 0.25], ["N", "8f", 0.1689, 0.3697, 0.159], ["H", "8f", 0.0799, 0.3903, 0.6239], ["H", "8f", 0.1496, 0.0636, 0.9675], ["H", "8f", 0.1642, 0.274, 0.6594], ["O", "8f", 0.0784, 0.4013, 0.1364], ["O", "8f", 0.0862, 0.032, 0.9929], ["O", "8f", 0.0927, 0.2839, 0.6224], ["O", "8f", 0.1973, 0.247, 0.2516], ["O", "8f", 0.2245, 0.4569, 0.0914]], "relaxed_in": "r²SCAN+rVV10", "starting_structure": "a measured one from the Crystallography Open Database"}, "values": {"band_gap_eV": 5.54, "gap_type": "indirect", "valence_top_at": "Γ", "conduction_bottom_at": "zone-boundary point k = (1, 0, 0)", "least_direct_gap_eV": 5.57, "least_direct_gap_at": "near k = (0.67, 0, 0)", "band_gap_with_spin_orbit_eV": 5.52, "least_direct_gap_with_spin_orbit_eV": 5.56}, "ground_state": {"method": "r²SCAN+rVV10", "program": "dft", "energy_above_hull_meV_per_atom": 0, "band_gap_eV": 4.14, "band_gap_with_spin_orbit_eV": 4.13, "magnetic_order": "none"}, "notes_on_the_results": {"on_the_method": {"known_error": "In our tests on crystals other than halides to which it gave 4 to 6 eV, HSE06 missed 14 measured band gaps by 0.4 eV on average, nearly always too narrow, and 28 edges of absorption by as much, either way."}}, "run_times": {"this_property": ["HSE06 single point with band energies, 2 runs (38 atoms): 27 s (12 k-points, bands at 1 k-point) and 39 s (18 k-points, bands at 5 k-points) on 16 vCPUs (AMD EPYC).", "HSE06+SOC single point with band energies (38 atoms, 12 k-points, bands at 1 k-point): 1.7 min on 32 vCPUs (AMD EPYC).", "Together these used 73 vCPU-minutes."]}}